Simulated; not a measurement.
{"formula": "ZnRuSbO6", "space_group": "P4_2nm", "property": "magnetic ordering temperature, exchange couplings and magnons", "method": {"name": "r²SCAN fit to collinear orders' energies, with a classical Monte Carlo", "program": "The DFT code and UppASD 6.0.2", "known_error": "On insulators in our tests, it came within a quarter of the measured ordering temperature for 8 of 17, and was mostly too high."}, "notes": ["The couplings are from the energies of collinear orders, with the relaxed crystal held. 14 runs were made, in cells of up to 36 atoms. The k-meshes have 50 to 100 points.", "The magnons are from linear spin-wave theory without anisotropy.", "The Curie–Weiss temperature is much rougher than an ordering temperature, and can have the wrong sign where couplings compete.", "A coupling's neighbours are the number of such pairs that an atom of its first site has, on average.", "With the same couplings, quantum spins S would have mean-field and Curie–Weiss temperatures (S + 1)/S times as large as these classical ones.", "The values leave out spin–orbit coupling.", "The remaining notes are on the crystal's structure and ground state.", "The magnetic orders were compared without spin–orbit coupling, which is strong on Ru, and can change which is lowest.", "r²SCAN can choose the wrong magnetic order, or give one to a crystal that really has none."], "caution": "Some of these results are doubtful; see the notes after them.", "values": {"neel_temperature_K": 34, "mean_field_temperature_K": 54, "curie_weiss_temperature_K": -103, "model_keeps_the_order": true, "magnon_bandwidth_meV": 12, "fastest_magnon_speed_km_per_s": 5.9, "slowest_magnon_speed_km_per_s": 3.4, "mean_spins_with_what_they_induce_μB": {"Ru": 3.0}, "chief_couplings": [{"pair": "Ru–Ru", "distance_Å": 4.65, "neighbours": 4, "spins": "opposed", "J_meV": -2.74}, {"pair": "Ru–Ru", "distance_Å": 5.65, "neighbours": 4, "spins": "opposed", "J_meV": -2.32}, {"pair": "Ru–Ru", "distance_Å": 5.65, "neighbours": 4, "spins": "parallel", "J_meV": -0.37}, {"pair": "Ru–Ru", "distance_Å": 6.57, "neighbours": 2, "spins": "parallel", "J_meV": -2.4}]}, "structure": {"cell": {"a": 4.646, "c": 9.203}, "sites": [["Zn", "2a", 0, 0, 0], ["Ru", "2a", 0, 0, 0.3325], ["Sb", "2a", 0, 0, 0.6696], ["O", "4c", 0.1876, 0.1876, 0.4984], ["O", "4c", 0.1974, 0.1974, 0.176], ["O", "4c", 0.202, 0.202, 0.829]], "relaxed_in": "r²SCAN", "starting_structure": "a calculated one from the Alexandria database"}, "ground_state": {"method": "r²SCAN", "program": "dft", "energy_above_hull_meV_per_atom": 37, "magnetic_order": "antiferromagnetic"}, "notes_on_the_results": {"notes": ["They are fitted to E = −Σ J e·e over pairs of unit vectors, so a positive J favours parallel spins. There are 5 couplings, out to 9.2 Å, which take in those of longer bonds. Of the couplings, 1 is too small to tell from none, and taken as none. The fit has no separate term for 3 bonds within that reach, the shortest at 6.57 Å, so their couplings are either missing or taken in by others. The fit misses the energies by 0.61 meV per spin, where those energies span 21 meV per spin. So large a misfit could hide weak couplings that matter, so the results are rough.", "All of one atom's couplings add up to: Ru +14.0 meV. In such a sum each counts as positive where it favours this order. In the model, parallel spins lie 20 meV per spin above this order, with the structure held.", "In the model this order is stable against every small turn, so no spiral, canting or other order lies lower.", "Couplings that oppose this order cancel 31% of those that favour it. The Monte Carlo's figure is sensitive to errors in that share.", "The remaining notes are on the crystal's structure and ground state.", "Without a U, the gap in r²SCAN of a compound with moments on an open d shell can be several times too narrow."]}, "run_times": {"this_property": ["r²SCAN single point, 12 runs (36 atoms, spin-polarised): from 16 s (75 k-points) to 35 s (50 k-points) on 16 vCPUs (AMD EPYC), summing to 4.3 min.", "r²SCAN single point, 2 runs (18 atoms, 100 k-points, spin-polarised): 28 to 36 s each on 4 vCPUs (AMD EPYC).", "UppASD, classical Heisenberg Monte Carlo temperature scan with the model's ground state and spin waves (4 spins and 28 couplings per cell, supercells of some thousands of spins): 18 s on 16 vCPUs (AMD EPYC).", "Together these used 79 vCPU-minutes."]}}